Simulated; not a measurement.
{"formula": "Zn4Si2O7(OH)2·H2O", "space_group": "Imm2", "property": "relaxed structure and ground state", "method": {"name": "rVV10", "program": "VASP 6.6.1", "in_general": "The crystal is relaxed with density functional theory in VASP, a plane-wave PAW code, using rVV10, a nonlocal van der Waals functional, with spin. DFT starts from a learned potential's guess (PET-MAD or PET-OMat) where that lies near the starting structure, and from the starting structure too where the guess goes far. A few collinear magnetic orders are tried wherever a moment survives, and the relaxation keeps the starting symmetry unless such an order lowers it. All this is at 0 K, for perfectly ordered crystals, without zero-point energy, spin–orbit coupling or a Hubbard U. VASP gives the energies, forces and stresses, and our own optimiser moves the atoms and the cell, with the stress corrected for the finite cutoff."}, "notes": ["Its formula, as written here, counts as 2 formula units."], "structure": {"cell": {"a": 8.489, "b": 10.868, "c": 5.146}, "sites": [["Zn", "8e", 0.2048, 0.1611, 0], ["H", "4c", 0.3813, 0, 0.1753], ["H", "4c", 0.4109, 0, 0.6472], ["Si", "4d", 0, 0.1455, 0.5067], ["O", "2a", 0, 0, 0.5975], ["O", "2b", 0, 0.5, 0.0254], ["O", "4c", 0.3102, 0, 0.0257], ["O", "4d", 0, 0.1634, 0.1908], ["O", "8e", 0.1608, 0.2047, 0.6334]], "relaxed_in": "rVV10", "starting_structure": "a measured one from the Crystallography Open Database", "before_relaxation": {"space_group": "Imm2", "cell": {"a": 8.367, "b": 10.73, "c": 5.115}, "sites": [["Zn", "8e", 0.2047, 0.1613, 0], ["H", "4c", 0.374, 0, 0.1904], ["H", "4c", 0.4256, 0, 0.6432], ["Si", "4d", 0, 0.1465, 0.5076], ["O", "2a", 0, 0, 0.5912], ["O", "2b", 0, 0.5, 0.0195], ["O", "4c", 0.305, 0, 0.041], ["O", "4d", 0, 0.1669, 0.1938], ["O", "8e", 0.1602, 0.2055, 0.6362]]}}, "values": {"volume_Å3_per_atom": 11.87, "density_g_per_cm3": 3.37, "formation_energy_eV_per_atom": -1.805, "band_gap_eV": 2.9, "least_direct_gap_eV": 3.07, "magnetic_order": "none"}, "measured": ["Measured at an unlisted temperature: a = 8.367 Å, b = 10.730 Å and c = 5.115 Å (Zeitschrift für Kristallographie, 1977; COD 9008269). The relaxed volume is 3.4% larger. In the measured cell, the relaxed fractional coordinates put every atom within 0.13 Å of its measured place."], "notes_on_the_results": {"notes": ["Relaxed Zn₄Si₂O₇(OH)₂·H₂O (its formula unit is taken as Zn₂H₂SiO₅): space group Imm2, 20 atoms in the primitive cell, 11.87 Å³ per atom, 3.37 g/cm³", "Neighbours: Zn has 4 O (2 at 1.97, 1 at 1.98 and 1 at 2.00 Å) [ZnO₄ tetrahedron, angles 105 to 112°]. H1 and H2 have 1 O at 0.98 Å, and face 1 O at 2.06 to 2.13 Å (O–H···O 153 to 171°). Si has 4 O (3 at 1.64 and 1 at 1.65 Å) [SiO₄ tetrahedron, angles 105 to 113°]. O1 has 2 Si at 1.65 Å (147° apart). O2 has 2 H at 0.98 Å (101° apart). O3 has 1 H at 0.98 Å and 2 Zn at 1.97 Å (Zn–O–Zn 125°). O4 and O5 have 1 Si at 1.64 Å and 2 Zn at 1.97 to 2.00 Å. The shortest Zn–Si distance is 3.08 Å, Si–Si 3.16 Å and Zn–Zn 3.31 Å.", "Formation energy: −1.805 eV per atom, from hcp Zn (space group P6_3/mmc), H₂ molecules, Si (space group Fd-3m) and O₂ molecules.", "Magnetism: no moments survive from a start with parallel spins.", "Band gap (rVV10): 2.90 eV, indirect, from a point near k = (0, 0.83, 0.42) to Γ. The least direct gap is 3.07 eV, at Γ. Here k is in the reciprocal axes of the conventional cell."]}, "run_times": {"this_calculation": ["VASP, rVV10 single point (20 atoms, 24 k-points, spin-polarised, light settings): 2.2 min on 32 vCPUs (AMD EPYC).", "The learned potential PET-OMat, finite-difference Hessian to precondition DFT's relaxation, 2 runs (20 atoms): 14 to 16 s each on 4 vCPUs (AMD EPYC).", "VASP, rVV10 relaxation, 2 runs (20 atoms): 2.2 min (24 k-points, 4 steps) and 3.3 min (96 k-points, 3 steps) on 32 vCPUs (AMD EPYC).", "VASP, rVV10 single point with band energies (20 atoms, 45 k-points, bands at 69 k-points): 88 s on 32 vCPUs (AMD EPYC).", "Together these used 5.0 vCPU-hours."]}}